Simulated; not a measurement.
{"material": "amorphous SiO₂/largely crystalline HfO₂ with an oxide layer of 75% Pb and 25% Cs", "family": "dipole layers between amorphous silica and largely crystalline hafnia", "design": {"dopant": "Cs", "codopant": "Pb", "share": 75}, "added_cations_1e14_per_cm2": {"Cs": 1.81, "Pb": 5.44}, "method": "Learned potentials made this structure. NEP89 quenched the two films, and PET-MAD relaxed them, and then, with every mass set to 25 u, melted the middle of the stack at 5000 K, held it at 3200 K for 4.5 ps, cooled it to 1400 K in 9 ps and then to 100 K, and relaxed it. r²SCAN at 500 eV (PAW, Γ point, dipole correction) then relaxed it for up to 12 steps, towards 0.12 eV/Å. Atoms tagged 0 stayed where the potentials put them, and those tagged 2 moved as one body. The undoped stacks' and crystalline oxides' values were calculated beforehand in the DFT code, with the same PAW files. A threshold shift is the vacuum step of a blank, which is the same stack with a layer of HfO₂, less this stack's.", "check_against_measurements": "This method missed its check: for six elements, differences between mean shifts were 0.32 V off, where 0.25 was allowed and predicting no change gives 0.44. That supports a large change's direction, and not its size. The other quantities are unchecked. No measured shift was compared for Cs. No measured shift was compared for Pb.", "limits": "There is no silicon channel, gate metal or fixed charge, and the layer was put at the interface by hand. The potentials have no explicit long-range electrostatics. PET-MAD's energies favour large dipoles more than r²SCAN's do, so it probably exaggerates differences between layers. The slab's free faces can set its gap. The melt's height is fixed by an assumed volume for each oxide, which the added thickness mostly repeats.", "note": "This is one small glass. Its step scatters from glass to glass by 0.6 to 1.2 V, depending on the layer, so only the mean of many is a prediction. A state's shares are as the DFT code divides it among the atoms, and another division would give other shares.", "zero_of_the_shifts": "The blank only adds HfO₂ to HfO₂, which should shift nothing, yet its vacuum step lies 0.26 ± 0.05 V from that of the stack with no layer, for an unknown cause. So the zero of these shifts is unsure by about that much, and those from the blank were mostly more negative than the measured ones.", "threshold_shift_of_all_cells_V": {"mean": -1.32, "standard_error": 0.08, "cells": 127, "mean_from_the_stack_with_no_layer": -1.052}, "r2SCAN": {"vacuum_step_hafnia_less_silica_eV": -1.093, "slab_gap_eV": 3.656, "highest_filled_state_shares": {"Si": 0.02, "O": 0.74, "Hf": 0.03, "Pb": 0.22, "Cs": 0.0}, "lowest_empty_state_shares": {"Si": 0.01, "O": 0.37, "Hf": 0.13, "Pb": 0.45, "Cs": 0.04}, "threshold_shift_V": -0.513, "largest_force_left_eV_per_angstrom": 0.092, "dopants": {"Cs": {"effective_coordination_number": 4.92, "oxygen_bond_angstrom": 3.045, "share_of_its_oxygens_on_Si": 0.82, "share_of_its_oxygens_on_Hf": 0.27}, "Pb": {"effective_coordination_number": 2.96, "oxygen_bond_angstrom": 2.285, "share_of_its_oxygens_on_Si": 0.81, "share_of_its_oxygens_on_Hf": 0.29}}, "Si_O_Si_bridges": 42, "oxygens_on_one_Si": 12, "O_O_bonds": 0}, "structure_from_the_learned_potentials": {"cell_angstrom": [10.5, 10.5, 30.0], "elements": "Si Si O O Si O O Si O Si Si Si O O O O Si Si O O O O Si O O O O O Si O Si O O O O O Si O Si O Si O O O O O O O O O Si O Si Si Si Si O Si O O O O O Si Si O O O O O O Si O Hf O Hf O O O O O O O O O Hf O Hf Hf O O O O O O Hf Hf O Hf Hf O O O O O O Hf Hf O Hf Hf Hf O O Hf O Hf O O Hf O Hf O O Hf Hf O Hf O O O O O O Hf O O O O Hf O Hf O O Pb O O Pb O O O Pb Pb Cs Cs Pb O O Pb", "tags": "011000010001101000101101010110100101011010111000000101110001111011010101222121111121211212211212111121122221112122212222222212112221112211221111111111111111111", "positions_angstrom": [[4.136, 7.156, 6.363], [8.279, 2.041, 12.442], [7.972, 3.145, 11.273], [8.192, 3.64, 8.681], [0.783, 10.255, 6.015], [3.46, 0.611, 9.047], [5.888, 6.121, 8.581], [3.99, 8.085, 11.961], [10.328, 5.417, 7.96], [1.398, 2.364, 6.508], [1.23, 7.497, 5.934], [10.283, 8.963, 16.485], [7.742, 7.903, 11.317], [1.045, 3.868, 6.084], [2.647, 2.875, 10.027], [9.166, 0.664, 8.88], [3.33, 0.616, 7.439], [4.938, 7.411, 8.978], [2.331, 8.124, 11.757], [4.761, 0.127, 6.9], [6.142, 3.795, 13.358], [4.557, 9.603, 12.364], [5.347, 4.935, 7.559], [2.82, 0.801, 11.655], [4.253, 4.158, 8.468], [8.658, 8.856, 16.351], [7.31, 9.97, 7.116], [1.28, 6.45, 9.931], [3.639, 0.364, 12.962], [4.71, 5.647, 6.244], [8.818, 3.911, 10.148], [0.608, 2.029, 7.889], [0.932, 1.259, 5.379], [0.995, 0.744, 10.04], [3.703, 7.352, 7.922], [3.823, 5.124, 10.96], [5.804, 9.42, 7.184], [5.072, 2.864, 10.974], [8.998, 7.08, 10.822], [8.168, 1.87, 6.734], [10.424, 1.65, 9.287], [9.794, 10.191, 6.611], [8.552, 2.882, 13.819], [6.75, 1.386, 12.523], [1.583, 5.686, 12.556], [0.265, 6.257, 5.49], [1.03, 7.616, 7.563], [5.348, 8.243, 6.116], [2.071, 10.156, 7.033], [5.714, 8.797, 8.688], [7.937, 3.423, 7.108], [10.186, 3.025, 10.095], [8.584, 0.428, 7.358], [2.519, 1.279, 10.186], [3.983, 3.822, 10.087], [1.304, 6.836, 11.519], [6.418, 3.913, 6.931], [10.377, 4.962, 6.397], [2.784, 7.264, 5.506], [4.573, 7.658, 10.513], [9.146, 0.779, 12.017], [8.911, 5.449, 10.617], [7.939, 5.381, 14.782], [0.256, 6.779, 8.728], [5.572, 2.526, 12.497], [4.45, 1.723, 13.363], [2.973, 2.084, 6.81], [9.477, 7.582, 9.314], [0.846, 8.879, 5.164], [10.279, 7.415, 11.805], [8.918, 4.305, 6.153], [7.372, 3.898, 14.529], [3.512, 0.263, 24.772], [10.131, 7.26, 23.309], [5.998, 2.011, 23.009], [8.484, 5.511, 20.723], [5.995, 5.51, 23.016], [4.319, 7.234, 21.136], [7.218, 7.236, 21.145], [1.121, 3.518, 17.441], [6.329, 0.402, 17.299], [7.09, 5.613, 19.145], [0.746, 9.009, 23.016], [9.736, 5.485, 19.044], [0.744, 5.511, 23.022], [0.363, 7.291, 19.255], [9.834, 7.205, 21.109], [2.218, 2.011, 24.401], [5.895, 0.082, 19.112], [8.76, 3.76, 24.777], [8.721, 2.016, 22.813], [4.938, 2.02, 19.231], [9.822, 0.253, 21.184], [3.474, 2.018, 22.817], [7.39, 0.381, 20.498], [10.131, 3.761, 23.306], [3.363, 1.859, 20.565], [4.65, 5.436, 19.215], [0.608, 3.917, 19.247], [8.638, 2.085, 20.632], [5.996, 9.01, 23.013], [2.194, 3.534, 20.491], [9.862, 3.853, 21.121], [3.472, 9.009, 22.82], [3.509, 3.76, 24.775], [8.718, 5.51, 22.82], [2.217, 5.509, 24.406], [3.334, 9.159, 20.746], [0.462, 8.818, 15.05], [8.385, 9.06, 20.71], [2.217, 9.009, 24.404], [0.669, 0.116, 19.503], [8.76, 0.263, 24.767], [8.758, 7.26, 24.779], [7.466, 9.009, 24.401], [6.882, 3.202, 15.89], [10.134, 0.261, 23.3], [6.319, 3.759, 24.827], [3.469, 5.51, 22.819], [7.468, 2.011, 24.397], [3.509, 7.26, 24.774], [4.884, 0.261, 23.302], [6.321, 0.262, 24.827], [1.069, 3.759, 24.833], [3.333, 5.284, 20.699], [7.466, 5.509, 24.404], [2.076, 0.28, 21.074], [6.038, 3.761, 19.526], [1.071, 0.262, 24.827], [1.068, 7.263, 24.836], [6.318, 7.261, 24.829], [10.231, 1.991, 19.337], [4.658, 0.216, 21.115], [4.598, 8.935, 19.16], [4.88, 3.76, 23.301], [8.72, 9.007, 22.819], [4.646, 3.706, 21.161], [1.747, 5.855, 19.641], [0.746, 2.012, 23.013], [4.881, 7.258, 23.303], [9.745, 9.06, 19.294], [5.852, 7.212, 19.679], [7.315, 3.788, 21.055], [7.593, 2.589, 18.886], [0.658, 9.794, 13.136], [2.373, 1.171, 18.837], [7.068, 8.73, 19.118], [3.636, 5.073, 13.156], [1.779, 8.694, 19.601], [4.39, 7.122, 13.158], [0.135, 7.498, 17.272], [8.23, 6.643, 16.789], [2.007, 1.559, 16.687], [0.498, 5.294, 15.087], [5.859, 8.994, 15.134], [7.387, 10.012, 10.785], [0.424, 10.271, 17.333], [2.68, 10.41, 14.125], [8.101, 1.624, 16.829]]}, "structure_after_r2SCAN": {"cell_angstrom": [10.5, 10.5, 30.0], "elements": "Si Si O O Si O O Si O Si Si Si O O O O Si Si O O O O Si O O O O O Si O Si O O O O O Si O Si O Si O O O O O O O O O Si O Si Si Si Si O Si O O O O O Si Si O O O O O O Si O Hf O Hf O O O O O O O O O Hf O Hf Hf O O O O O O Hf Hf O Hf Hf O O O O O O Hf Hf O Hf Hf Hf O O Hf O Hf O O Hf O Hf O O Hf Hf O Hf O O O O O O Hf O O O O Hf O Hf O O Pb O O Pb O O O Pb Pb Cs Cs Pb O O Pb", "tags": "011000010001101000101101010110100101011010111000000101110001111011010101222121111121211212211212111121122221112122212222222212112221112211221111111111111111111", "positions_angstrom": [[4.136, 7.156, 6.363], [8.232, 1.774, 12.353], [7.983, 2.984, 11.278], [8.192, 3.64, 8.681], [0.783, 10.255, 6.015], [3.46, 0.611, 9.047], [5.888, 6.121, 8.581], [3.926, 7.921, 11.959], [10.328, 5.417, 7.96], [1.398, 2.364, 6.508], [1.23, 7.497, 5.934], [10.126, 7.965, 16.443], [7.752, 7.802, 11.404], [1.045, 3.868, 6.084], [2.616, 2.837, 10.027], [9.166, 0.664, 8.88], [3.33, 0.616, 7.439], [4.938, 7.411, 8.978], [2.269, 7.905, 11.848], [4.761, 0.127, 6.9], [6.099, 3.435, 13.379], [4.422, 9.448, 12.322], [5.347, 4.935, 7.559], [2.729, 0.726, 11.657], [4.253, 4.158, 8.468], [8.569, 7.964, 15.974], [7.31, 9.97, 7.116], [1.272, 6.375, 9.92], [3.502, 0.171, 12.94], [4.71, 5.647, 6.244], [8.796, 3.816, 10.17], [0.608, 2.029, 7.889], [0.932, 1.259, 5.379], [0.989, 0.678, 9.987], [3.703, 7.352, 7.922], [3.887, 5.031, 10.988], [5.804, 9.42, 7.184], [5.012, 2.707, 10.949], [8.982, 6.96, 10.873], [8.168, 1.87, 6.734], [10.436, 1.626, 9.279], [9.794, 10.191, 6.611], [8.473, 2.434, 13.821], [6.691, 1.121, 12.326], [1.56, 5.4, 12.511], [0.265, 6.257, 5.49], [1.03, 7.616, 7.563], [5.348, 8.243, 6.116], [2.071, 10.156, 7.033], [5.714, 8.797, 8.688], [7.937, 3.423, 7.108], [10.192, 2.985, 10.106], [8.584, 0.428, 7.358], [2.493, 1.235, 10.189], [3.976, 3.749, 10.078], [1.28, 6.604, 11.537], [6.418, 3.913, 6.931], [10.377, 4.962, 6.397], [2.784, 7.264, 5.506], [4.517, 7.586, 10.496], [9.124, 0.545, 11.896], [8.843, 5.346, 10.656], [7.829, 4.764, 14.968], [0.256, 6.779, 8.728], [5.5, 2.247, 12.44], [4.411, 1.455, 13.351], [2.973, 2.084, 6.81], [9.472, 7.528, 9.383], [0.846, 8.879, 5.164], [10.27, 7.194, 11.866], [8.918, 4.305, 6.153], [7.248, 3.307, 14.608], [2.829, -0.898, 24.809], [9.448, 6.099, 23.346], [5.315, 0.85, 23.046], [7.835, 4.374, 20.749], [5.312, 4.349, 23.053], [3.684, 6.084, 21.162], [6.561, 6.106, 21.167], [0.529, 2.433, 17.51], [5.904, -0.647, 17.314], [6.442, 4.455, 19.214], [0.063, 7.848, 23.053], [9.103, 4.381, 19.07], [0.061, 4.35, 23.059], [-0.269, 6.164, 19.273], [9.177, 6.08, 21.13], [1.536, 0.85, 24.438], [5.301, -1.056, 19.068], [8.077, 2.598, 24.814], [8.038, 0.855, 22.85], [4.348, 0.869, 19.259], [9.166, -0.914, 21.221], [2.791, 0.857, 22.854], [6.761, -0.748, 20.47], [9.448, 2.599, 23.343], [2.764, 0.72, 20.621], [3.992, 4.274, 19.25], [-0.032, 2.807, 19.309], [8.0, 0.942, 20.668], [5.313, 7.848, 23.05], [1.563, 2.39, 20.516], [9.21, 2.717, 21.153], [2.789, 7.847, 22.857], [2.826, 2.599, 24.812], [8.035, 4.348, 22.857], [1.534, 4.348, 24.442], [2.726, 8.015, 20.778], [0.647, 7.977, 15.2], [7.756, 7.916, 20.722], [1.534, 7.848, 24.441], [0.074, -1.014, 19.58], [8.077, -0.898, 24.804], [8.076, 6.099, 24.816], [6.784, 7.848, 24.438], [6.694, 2.456, 15.842], [9.452, -0.9, 23.337], [5.636, 2.598, 24.863], [2.786, 4.348, 22.856], [6.785, 0.85, 24.434], [2.826, 6.098, 24.811], [4.201, -0.9, 23.339], [5.638, -0.899, 24.864], [0.386, 2.598, 24.87], [2.685, 4.137, 20.731], [6.783, 4.348, 24.441], [1.456, -0.861, 21.136], [5.404, 2.634, 19.589], [0.388, -0.9, 24.864], [0.386, 6.101, 24.873], [5.635, 6.1, 24.866], [9.611, 0.848, 19.392], [4.035, -0.931, 21.16], [3.972, 7.811, 19.178], [4.198, 2.599, 23.338], [8.038, 7.845, 22.855], [3.994, 2.553, 21.203], [1.094, 4.719, 19.704], [0.064, 0.851, 23.05], [4.198, 6.097, 23.34], [9.11, 7.926, 19.28], [5.219, 6.065, 19.694], [6.667, 2.628, 21.121], [7.015, 1.535, 18.918], [0.555, 9.274, 13.437], [1.791, 0.062, 18.932], [6.448, 7.583, 19.124], [3.645, 4.919, 13.173], [1.131, 7.542, 19.705], [4.408, 6.964, 13.128], [-0.29, 6.477, 17.254], [7.733, 6.037, 16.793], [1.517, 0.546, 16.807], [0.328, 4.41, 15.001], [6.292, 8.777, 14.501], [7.498, 9.867, 10.628], [0.021, 9.227, 17.445], [2.531, 10.169, 14.078], [7.65, 0.729, 16.913]]}, "run_times": ["melt and quench of 2 cells with the learned potential PET-MAD, 64 runs (159 atoms): 3,173 to 6,071 s each on 4 vCPUs (AMD EPYC).", "r²SCAN relaxation, 127 runs (159 atoms): 117 to 1,198 s each on 16 vCPUs (AMD EPYC, Intel Xeon).", "HSE06 single point, 4 runs (159 atoms): 474 to 796 s each on 16 vCPUs (AMD EPYC, Intel Xeon)."]}